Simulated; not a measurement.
{"formula": "CaTaO2N", "space_group": "Pmc2_1", "property": "quasiparticle band gap", "method": {"name": "G₀W₀ from r²SCAN, without phonons or spin–orbit coupling, but for the values that name the coupling", "program": "dft", "known_error": "In our tests on 47 oxides of early transition metals, G₀W₀ from r²SCAN was nearly always too wide: by 0.3 eV on average against ten band gaps, and by 1.2 against 37 edges of absorption. With Ti, V or Cr that is probably partly because our basis is incomplete."}, "notes": ["For the gap with spin–orbit coupling, each band edge is moved as the coupling moves it in r²SCAN.", "Excitons absorb light below this gap: by some tens of meV in a covalent semiconductor, by up to several tenths of an eV in an oxide, and by 1 to 4 eV where molecular ions or separate groups, such as NO₂⁻ or VO₄³⁻, hold them.", "The DFT code gives the quasiparticle levels, and our own scripts extrapolate them in plane waves and k-points and interpolate them onto a denser mesh of k-points.", "Coordinates of k are in the reciprocal axes of the conventional cell."], "caution": "The crystal's structure or ground state is in some doubt; see the notes after the results.", "structure": {"cell": {"a": 7.788, "b": 5.559, "c": 5.667}, "sites": [["Ca", "2a", 0, 0.2352, 0], ["Ca", "2b", 0.5, 0.2565, 0.0825], ["Ta", "4c", 0.2543, 0.2645, 0.5469], ["O", "2a", 0, 0.329, 0.5475], ["O", "2b", 0.5, 0.1531, 0.5026], ["O", "4c", 0.2034, 0.0378, 0.2348], ["N", "4c", 0.2953, 0.4643, 0.8154]], "relaxed_in": "r²SCAN", "starting_structure": "a calculated one from the Materials Project"}, "values": {"band_gap_eV": 2.92, "gap_type": "indirect", "valence_top_at": "zone-boundary point k = (0.5, 0, 0)", "conduction_bottom_at": "Γ", "least_direct_gap_eV": 2.98, "least_direct_gap_at": "Γ", "numerical_error_eV": 0.06, "quasiparticle_weight_at_valence_top": 0.76, "quasiparticle_weight_at_conduction_bottom": 0.8, "gap_between_the_same_states_in_r²SCAN_eV": 2.01, "gap_between_the_same_states_with_bare_exchange_eV": 9.6, "band_gap_with_spin_orbit_eV": 2.87, "gap_type_with_spin_orbit": "indirect, but nearly direct", "least_direct_gap_with_spin_orbit_eV": 2.93}, "measured": ["Measured on CaTaO2N (orthorhombic perovskite, Pnma): band gap 2.4 eV (powder, diffuse reflectance).", "Measured on CaTaO2N (orthorhombic perovskite, Pnma): band gap 2.47 eV (powder, UV-vis diffuse reflectance).", "Measured on CaTaO2N (alloy, Pnma): band gap 2.6 eV.", "Measured on CaTaO2N (perovskite, Pnma): optical gap 2.4 eV (powder, from absorption onset wavelength, diffuse reflectance).", "Measured on CaTaO2N (perovskite, Pnma): optical gap 2.4 eV (powder, 298 K, diffuse reflectance onset)."], "ground_state": {"method": "r²SCAN", "program": "dft", "energy_above_hull_meV_per_atom": 1, "band_gap_eV": 2.01, "band_gap_with_spin_orbit_eV": 1.96, "magnetic_order": "none"}, "notes_on_the_results": {"notes": ["On 32 k-points, with the screening and the empty bands cut off at 100 eV, G₀W₀'s gap is an unconverged 2.72 eV. Extrapolating the mesh, from 8 and 32 points, changes that by 0.00 eV. Extrapolating the basis, by runs with harder PAW files and cutoffs of up to 260 eV on a coarser mesh, and by a remainder that is fitted to higher cutoffs in small cells, changes it by +0.19 eV. The numerical error is about ±0.06 eV, mostly from the basis.", "The remaining notes are on the crystal's structure and ground state.", "Learned potentials relaxed some other structures of this formula and put them higher, and DFT didn't calculate them, so one may still be lower."]}, "run_times": {"this_property": ["G₀W₀@r²SCAN quasiparticle energies with their ground state, 4 runs (20 atoms): from 12 s (2 k-points, 637 bands, 100 eV screening cutoff) to 37 s (8 k-points, 637 bands, 100 eV screening cutoff) on 4 vCPUs (AMD EPYC), summing to 1.8 min.", "G₀W₀@r²SCAN quasiparticle energies with their ground state, 2 runs (20 atoms): 59 s (32 k-points, 637 bands, 100 eV screening cutoff) and 62 s (2 k-points, 2,444 bands, 260 eV screening cutoff) on 16 vCPUs.", "r²SCAN single point with band energies, 2 runs (20 atoms, 36 k-points): 10 s (bands at 2 k-points) and 11 s (bands at 5 k-points) on 4 vCPUs (AMD EPYC).", "r²SCAN+SOC single point with band energies (20 atoms, 36 k-points, with a search for the band edges over many further k-points): 21 s on 16 vCPUs (AMD EPYC).", "Together these used 46 vCPU-minutes."]}}